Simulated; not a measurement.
{"reaction": "[CrO₂Cl₂(OH)]⁻ + H₂O + 3 H⁺ + 3 e⁻ ⇌ [CrCl₂(OH)₂(H₂O)₂]⁻", "what": "Reduction of Cr(VI) with 2 × chloride, at a net charge of −1, to Cr(III), with a proton for each electron", "ligand": {"name": "chloride", "as_a_neutral_molecule": "HCl", "SMILES_without_its_movable_protons,_and_with_its_donors_numbered": "[Cl-:1]"}, "about": "An equilibrium in water at 25 °C and infinite dilution, of the sort that decides what wet etches, cleans and polishes dissolve and keep in solution. A complex here has one central atom, and is given in its lowest form found, with whatever number of bound waters that has. Ions and ligands are crossed to fill series, so many of these species would really precipitate, polymerise or react further, or form too slowly to be seen, and none of that is considered.", "series": ["Reduction of M(VI) with 2 × chloride, at a net charge of −1, to M(III), with a proton for each electron", "Reduction of Cr(VI) with 2 × L, at a net charge of −1, to Cr(III), with a proton for each electron", "Reduction of Cr(VI) with n × chloride, at a net charge of −1, to Cr(III), with a proton for each electron", "Reduction of Cr(VI) with 2 × chloride, at a net charge of q, to Cr(III), with a proton for each electron"], "method": {"solvent": "There are two models of the water, both inside a continuum. The fuller one gives each solute 12 explicit outer waters, beyond any that are bound to its centre. The other has no outer waters. The continuum has no hydrogen bonds, and hydrates small or highly charged ions too weakly, so without outer waters a reaction that neutralises charge is often too favourable by many powers of ten.", "structures": "The learned potential OrbMol-v2, with a cheap continuum and corrections from DFT, searched the number of bound waters, the donors, the protons' places, the shape and the conformation. The lowest forms were then relaxed in B3LYP-D4 by PySCF, in C-PCM water with SMD's radii, with def2-SVP on H to F, def2-TZVP on heavier atoms (less the main groups' f functions), and diffuse functions on N, chalcogens and halogens. They were ranked by their free energy in ωB97M-V, the main method, less 8 kJ/mol for each bound water, which is our estimate of its gain from outer waters. The lowest was given outer waters, as were any close second and any likely form with one or two more bound waters, which may last only among outer ones. The lowest of those was then taken, by that method and the potential's vibrations, or by DFT's own where those were in doubt. It's used in every method. The model with no outer waters uses the form from which that cluster was begun, which needn't be its own lowest. Except under its clusters, a species is described below as it is with no outer waters.", "outer_waters": "The learned potential searched about 250 arrangements of the outer waters on that form, and B3LYP-D4 relaxed the whole of the likeliest cluster in which the solute keeps its protons and ligands. Its vibrations are from one-sided differences of DFT's forces, less the potential's estimate of their anharmonic error. A solute X has the chemical potential of X(H₂O)₁₂, less that of (H₂O)₁₂ at a twelfth of the liquid's concentration. One minimum so stands for the liquid's many arrangements. Bound waters may come off as it relaxes, which leaves more than 12 outer ones, and those further ones are subtracted at water's own chemical potential. The solute's conformation isn't searched again among the waters, so it may keep an inner hydrogen bond that they would really open. A free ligand, or an ion with only water's ligands, usually has the mean of two or three independent searches. Any CCSD(T) value with outer waters is ωB97M-V's, plus what CCSD(T) changes in the reaction without them, in which each proton is for this counted as H₃O⁺ less H₂O. There is none if a species has another form among the waters.", "free_energies": "All methods share the terms for nuclear motion: a rigid rotor with B3LYP-D4's unscaled harmonic vibrations, from differences of its forces, with Grimme's free-rotor entropy for modes under about 100 cm⁻¹. Small imaginary wavenumbers, which waters' nearly free turns often give, count as real. The terms include the spin's multiplicity and the symmetry number, which for a complex and its clusters is that of its donors on the nearest ideal polyhedron, halved if it's chiral and its ligand isn't. A linear complex has the whole molecule's, if that is larger. Other forms, conformers and orbital degeneracy aren't counted. Solutes are at 1 mol/L, and water is the pure liquid.", "stand_ins": "So it searched again, with a closed-shell element standing in for the centre, for the forms and outer waters of [CrO₂Cl₂(OH)]⁻, and for the forms and outer waters of [CrCl₂(OH)₂(H₂O)₂]⁻. DFT relaxed both results with the real element, and the second was taken if it was clearly lower or a new form.", "energies": "Final energies are single points by PySCF, in the def2-TZVPD basis with density fitting, in SMD's continuum of water at 25 °C, with SMD18's radii for Br and I and at least 2 Å for each metal. Elements past Kr have def2's scalar-relativistic core potentials, and there is no other relativity, no spin–orbit coupling and no counterpoise correction. The second continuum is C-PCM, with 1.2 times the van der Waals radii (1.32 Å for H, and at least 2.4 Å for metals) and no surface tensions. The values in a vacuum are on the same structures. There most ions with two or more negative charges don't bind their last electrons, which only the basis holds in. ωB97M-V was repeated in def2-QZVPPD, as a check of the basis. Psi4 repeated ωB97M-V as a second code, with PCMSolver's IEF-PCM on the same spheres, in the median of five tilings. It began from PySCF's orbitals in a small basis, and took from PySCF SMD's surface tensions and any core potentials' integrals. Open shells are unrestricted. Several fillings of the centre's open shell were tried where its levels lie close.", "water": "With outer waters, a water molecule's chemical potential is the step from (H₂O)₁₂ to (H₂O)₁₃, by the means of about 16 searches of each. Without them, it's that of one molecule in the continuum, at 55.34 mol/L.", "electrons": "The electron is at the standard hydrogen electrode, with H₂ gas at 1 bar calculated in the same method.", "properties": "Charges, spins and Wiberg's bond orders are of ωB97M-V's orbitals in SMD, in intrinsic atomic orbitals that are built on the free atoms' Hartree–Fock orbitals. The frontier levels are that calculation's too, where the lowest empty one is often a diffuse state, and the dipole is about the centre of mass.", "tests": "Of 464 species that were searched again with twice the starts, 13 came out over 14 kJ/mol lower with outer waters, which is 2.5 powers of ten in a constant, and 13 as much higher. The largest fall was 25 kJ/mol. Of 925 searches of outer waters on ions that had several, 1 ended over 25 kJ/mol above their middle one, or the lower of two. Such a stray is left out, but wouldn't be noticed in a complex with a ligand, which nearly always has only one. In 189 reactions with no outer waters, ωB97M-V/def2-QZVPPD was 2.9 kJ/mol from the main method on average (4.2% of their free energies' mean size). In 189 reactions with no outer waters, ωB97M-V by Psi4 was 0.9 kJ/mol from the main method on average (1.3% of their free energies' mean size).", "runs": "The runs below include those on rival forms, whose warnings needn't apply to the forms that are used."}, "doubts": ["Some of these results are doubtful; see the notes after them."], "results": [{"model": "with 12 outer waters", "equation": "[CrO₂Cl₂(OH)]⁻ + H₂O + 3 H⁺ + 3 e⁻ ⇌ [CrCl₂(OH)₂(H₂O)₂]⁻", "known_error": "Against 76 potentials that were measured, or follow from measured constants, ωB97M-V's values with 12 outer waters were 0.20 V off on average (34% of their mean size), with a mean error of +0.12. The other methods' average misses were: PBE0-D3(BJ) 0.19, r²SCAN-D4 0.31, CCSD(T) 0.08 (on 12). Between like-charged cases that differ only in the ion or the ligand, the 104 changes were off by 35% of their measured mean size, and 96% of the 83 of 0.2 V or more had the right sign. Within one oxidation state, the 46 changes were off by 14% of their measured mean size, and 100% of the 35 of 0.2 V or more had the right sign. The check of ωB97M-V, whose marks were 0.3 V, 50% and 85%, was passed. For the 6 with this case's charges, the mean error was +0.17, with a standard deviation of 0.39. For the 2 with this ion, the mean error was +0.54. For the 6 with this ligand, the mean error was +0.02, with a standard deviation of 0.19.", "scatter": "Independent searches of one solute's outer waters scatter by about 6 kJ/mol, which here is a standard deviation of about 0.03 in the value.", "standard potential against the hydrogen electrode, in V": {"ωB97M-V": 1.78, "PBE0-D3(BJ)": 1.62, "r²SCAN-D4": 1.1}, "agreement": "The 3 methods agree in sign, and span 0.68, or 38% of ωB97M-V's value. They share the structures and the model of the water, whose errors aren't in that spread."}, {"model": "with no outer waters", "equation": "[CrO₂Cl₂(OH)]⁻ + H₂O + 3 H⁺ + 3 e⁻ ⇌ [CrCl₂(OH)₂(H₂O)₂]⁻", "known_error": "Against 76 potentials that were measured, or follow from measured constants, ωB97M-V's values with no outer waters were 0.47 V off on average (83% of their mean size), with a mean error of +0.43. The other methods' average misses were: PBE0-D3(BJ) 0.36, r²SCAN-D4 0.27, LC-ωPBE-D3(BJ) 0.44, CCSD(T) 0.29 (on 12). Between like-charged cases that differ only in the ion or the ligand, the 104 changes were off by 29% of their measured mean size, and 99% of the 83 of 0.2 V or more had the right sign. Within one oxidation state, the 46 changes were off by 18% of their measured mean size, and 100% of the 35 of 0.2 V or more had the right sign. The check of ωB97M-V, whose marks were 0.3 V, 50% and 85%, was missed. For the 6 with this case's charges, the mean error was +0.29, with a standard deviation of 0.45. For the 2 with this ion, the mean error was +0.24. For the 6 with this ligand, the mean error was +0.51, with a standard deviation of 0.38.", "standard potential against the hydrogen electrode, in V": {"ωB97M-V": 1.58, "PBE0-D3(BJ)": 1.43, "r²SCAN-D4": 0.91, "LC-ωPBE-D3(BJ)": 1.51}, "agreement": "The 4 methods agree in sign, and span 0.67, or 42% of ωB97M-V's value. They share the structures and the model of the water, whose errors aren't in that spread.", "in_another_continuum": {"ωB97M-V in C-PCM": 1.54}, "repeats": {"ωB97M-V": 1.584, "ωB97M-V/def2-QZVPPD": 1.592, "ωB97M-V by Psi4": 1.585}}], "change_per_unit_of_pH_V": -0.059, "free_energy's_parts_kJ_per_mol, with H₂ as the reductant": {"ωB97M-V energy in a vacuum": -454.3, "ωB97M-V SMD solvation": -109.7, "B3LYP-D4 nuclear motion, with spin and symmetry": 105.4, "total with no outer waters": -458.5, "ωB97M-V change to the model with outer waters": -56.0, "total with 12 outer waters": -514.6}, "species": [{"species": "[CrO₂Cl₂(OH)]⁻", "spin": "singlet", "coordination_number": 5, "shape": "trigonal bipyramidal", "opposite_each_other": ["Cl and Cl"], "bonds_to_the_centre": [{"donor": "Cl", "B3LYP-D4_lengths_Å": [2.304, 2.403], "ωB97M-V_bond_orders": [0.56, 0.49]}, {"donor": "O", "B3LYP-D4_lengths_Å": [1.569, 1.569], "ωB97M-V_bond_orders": [1.85, 1.85]}, {"donor": "OH", "B3LYP-D4_lengths_Å": [1.83], "ωB97M-V_bond_orders": [0.68]}], "ωB97M-V_charges_e": {"Cr": 1.32, "Cl, on average": -0.52, "O, on average": -0.41, "OH": -0.46}, "most_positive_proton": {"on": "O", "ωB97M-V_charge_e": 0.39, "B3LYP-D4_bond_length_Å": 0.972}, "ωB97M-V_levels_eV": {"highest filled": -10.235, "lowest empty": -1.962}, "ωB97M-V_dipole_D": 0.83, "ωB97M-V_SMD_solvation_energy_kJ_per_mol": -202.2, "B3LYP-D4_zero_point_energy_kJ_per_mol": 58.1, "symmetry_number": 2, "searched": {"relaxations by the learned potential": 264, "constitutions ranked by DFT": 9, "forms that DFT began to relax": 14}, "B3LYP-D4_harmonic_wavenumbers_cm⁻¹": "76 143 189 223 254 263 296 320 341 376 605 827 1032 1038 3726", "B3LYP-D4_atoms_Å": "Cr 0.000 0.000 0.000; Cl -0.707 -0.560 -2.227; Cl 0.631 1.077 1.936; O 1.286 -0.886 -0.155; O -1.193 -0.814 0.615; O -0.153 1.701 -0.659; H -0.436 1.702 -1.589", "its_clusters_with_outer_waters": [{"hydrogen_bonds_given_to_the_outer_waters": 1, "hydrogen_bonds_taken_from_them": 4, "ωB97M-V_charge_on_them_e": -0.07, "B3LYP-D4_bonds_to_the_centre_Å": {"Cl": [2.37, 2.412], "O": [1.568, 1.575], "OH": [1.771]}, "ωB97M-V_chemical_potential_less_that_with_no_outer_waters_kJ_per_mol": 15.9}], "the_first_cluster's_B3LYP-D4_atoms_Å": "Cr 0.000 0.000 0.000; Cl -0.211 -0.423 -2.365; Cl 0.129 0.760 2.241; O 1.502 -0.473 -0.002; O -1.006 -1.162 0.308; O -0.481 1.653 -0.415; H -1.131 1.830 -1.169; O -3.204 4.500 -0.902; H -3.056 3.724 -1.485; H -4.177 4.581 -0.771; O 2.132 3.277 1.560; H 1.518 4.030 1.391; H 1.547 2.555 1.859; O -0.818 5.896 -1.429; H -1.720 5.550 -1.260; H -0.352 5.757 -0.576; O -1.807 3.465 1.213; H -1.242 2.811 0.742; H -2.350 3.874 0.493; O -0.255 4.008 -3.384; H -0.315 4.693 -2.677; H 0.537 3.455 -3.181; O 1.757 2.173 -2.978; H 2.274 2.190 -2.135; H 1.195 1.381 -2.889; O -3.567 1.294 1.615; H -3.092 0.607 1.122; H -2.987 2.086 1.544; O 0.250 5.266 1.107; H 0.217 5.969 1.774; H -0.537 4.690 1.286; O -3.647 0.552 4.283; H -3.636 0.812 3.331; H -4.587 0.505 4.513; O 3.179 1.981 -0.623; H 2.812 2.522 0.120; H 2.873 1.080 -0.422; O -2.109 2.410 -2.331; H -1.457 2.976 -2.839; H -2.399 1.714 -2.940; O -5.908 4.765 -0.399; H -6.458 4.842 -1.195; H -6.250 3.978 0.055"}, {"species": "[CrCl₂(OH)₂(H₂O)₂]⁻", "spin": "quartet", "spins_tried": ["quartet"], "ωB97M-V_⟨S²⟩": 3.776, "coordination_number": 6, "shape": "octahedral", "opposite_each_other": ["Cl and Cl", "H₂O and OH", "H₂O and OH"], "bonds_to_the_centre": [{"donor": "Cl", "B3LYP-D4_lengths_Å": [2.397, 2.402], "ωB97M-V_bond_orders": [0.44, 0.44]}, {"donor": "OH", "B3LYP-D4_lengths_Å": [1.901, 1.903], "ωB97M-V_bond_orders": [0.62, 0.6]}, {"donor": "H₂O", "B3LYP-D4_lengths_Å": [2.146, 2.166], "ωB97M-V_bond_orders": [0.22, 0.21]}], "ωB97M-V_charges_e": {"Cr": 1.38, "Cl, on average": -0.69, "H₂O, on average": 0.11, "OH, on average": -0.62}, "ωB97M-V_spin_on_the_centre": 2.91, "most_positive_proton": {"on": "O", "ωB97M-V_charge_e": 0.428, "B3LYP-D4_bond_length_Å": 0.972}, "ωB97M-V_levels_eV": {"highest filled": -9.202, "lowest empty": 0.596}, "ωB97M-V_dipole_D": 11.48, "ωB97M-V_SMD_solvation_energy_kJ_per_mol": -342.6, "B3LYP-D4_zero_point_energy_kJ_per_mol": 202.2, "symmetry_number": 2, "searched": {"relaxations by the learned potential": 264, "constitutions ranked by DFT": 12, "forms that DFT began to relax": 13}, "other_forms": [{"form": "[CrCl₂(OH)₂(H₂O)]⁻", "spin": "quartet", "shape": "square pyramidal", "donors": {"Cl": 2, "OH": 2, "H₂O": 1}, "free_energy_above_it_with_no_outer_waters_kJ_per_mol": {"ωB97M-V": 22.2, "PBE0-D3(BJ)": 15.7, "r²SCAN-D4": 21.4, "LC-ωPBE-D3(BJ)": 17.7}}], "B3LYP-D4_harmonic_wavenumbers_cm⁻¹": "77 101 110 118 131 162 174 184 194 213 221 225 229 240 289 290 324 436 493 524 552 590 635 731 766 1551 1564 3732 3735 3789 3802 3812 3813", "B3LYP-D4_atoms_Å": "Cr 0.000 0.000 0.000; Cl 0.044 2.353 0.482; Cl 0.512 -2.317 -0.338; O 0.677 -0.274 2.017; O -1.761 -0.294 0.654; O -0.531 0.261 -1.809; O 2.080 0.306 -0.525; H 1.324 -0.991 2.127; H -2.407 -0.158 -0.053; H -0.631 -0.596 -2.249; H 2.642 -0.467 -0.349; H 1.090 0.518 2.401; H 2.489 1.050 -0.053", "its_clusters_with_outer_waters": [{"hydrogen_bonds_given_to_the_outer_waters": 4, "hydrogen_bonds_taken_from_them": 6, "ωB97M-V_charge_on_them_e": -0.2, "B3LYP-D4_bonds_to_the_centre_Å": {"Cl": [2.393, 2.398], "OH": [1.938, 1.944], "H₂O": [2.07, 2.092]}, "ωB97M-V_chemical_potential_less_that_with_no_outer_waters_kJ_per_mol": -31.1}], "the_first_cluster's_B3LYP-D4_atoms_Å": "Cr 0.000 0.000 0.000; Cl -0.603 2.321 0.006; Cl 0.603 -2.315 -0.031; O 0.576 0.202 1.977; O -1.789 -0.492 0.581; O -0.416 -0.060 -1.892; O 1.979 0.455 -0.503; H 0.567 -0.590 2.578; H -2.282 0.305 0.829; H -0.277 -0.953 -2.241; H 2.635 -0.101 -0.013; H 1.409 0.711 2.153; H 2.235 1.396 -0.338; O 3.510 -1.386 0.807; H 2.708 -1.944 0.732; H 3.584 -1.191 1.754; O 0.345 -1.934 3.595; H 0.223 -1.666 4.519; H -0.568 -2.151 3.265; O 1.643 -0.038 -5.597; H 2.222 0.405 -6.236; H 0.770 -0.122 -6.055; O 2.447 3.116 -0.052; H 1.476 3.205 0.033; H 2.623 3.283 -1.015; O 2.789 1.742 2.426; H 2.861 2.255 1.594; H 3.604 1.217 2.463; O -1.777 1.719 -4.875; H -0.902 1.831 -4.436; H -2.323 1.286 -4.180; O -2.894 0.591 -2.600; H -1.960 0.392 -2.299; H -3.385 -0.185 -2.266; O -0.911 -0.207 -6.602; H -1.305 0.498 -6.025; H -1.033 0.109 -7.510; O -2.103 -2.293 2.495; H -1.981 -1.624 1.754; H -2.188 -3.148 2.049; O 0.729 1.654 -3.580; H 0.357 1.022 -2.895; H 1.129 1.070 -4.266; O -3.465 -1.765 -1.082; H -4.260 -1.938 -0.557; H -2.835 -1.311 -0.452; O 2.673 3.367 -2.747; H 1.977 2.722 -3.046; H 3.507 3.014 -3.093"}], "notes_on_the_results": {"doubts": ["[CrO₂Cl₂(OH)]⁻: Other clusters with outer waters were dropped as DFT relaxed them (in 2 attempts, a ligand came off the centre), so any that lasted may be untypical."]}, "run_times": ["a search by a learned potential (OrbMol-v2, with a cheap continuum), with single points and forces by B3LYP-D4 in C-PCM water in PySCF, 2 runs (10 to 13 atoms): 109 to 132 s each on 8 vCPUs (AMD EPYC).", "relaxation of the likeliest forms by B3LYP-D4 in C-PCM water, in PySCF, 4 runs (10 to 13 atoms): 127 to 616 s each on 8 vCPUs (AMD EPYC, Intel Xeon).", "a search by a learned potential (OrbMol-v2, with a cheap continuum and a closed-shell stand-in for the centre), with single points and forces by B3LYP-D4 in C-PCM water in PySCF, 2 runs (10 to 13 atoms): 86 to 214 s each on 8 vCPUs (AMD EPYC, Intel Xeon).", "a search by a learned potential (OrbMol-v2, with a cheap continuum), with single points by B3LYP-D4 in C-PCM water in PySCF (3 atoms): 18 s on 8 vCPUs (AMD EPYC).", "relaxation of the likeliest forms by B3LYP-D4 in C-PCM water, in PySCF (3 atoms): 17 s on 4 vCPUs (AMD EPYC).", "vibrations by B3LYP-D4 in C-PCM water, in PySCF, 3 runs (2 to 7 atoms): 5 to 166 s each on 4 vCPUs (AMD EPYC).", "def2-TZVPD single points in PySCF, in four functionals in SMD water, and in ωB97M-V also in C-PCM and a vacuum, 8 runs (2 to 13 atoms): 5 to 394 s each on 4 vCPUs (AMD EPYC).", "a search of outer waters by a learned potential (OrbMol-v2, with a cheap continuum), 2 runs (43 to 49 atoms): 930 to 960 s each on 32 vCPUs (AMD EPYC).", "relaxation with outer waters by B3LYP-D4 in C-PCM water, in PySCF, 4 runs (43 to 49 atoms): 882 to 3,576 s each on 16 vCPUs (AMD EPYC).", "a search of outer waters by a learned potential (OrbMol-v2, with a cheap continuum), with a closed-shell stand-in for the centre, 2 runs (43 to 49 atoms): 1,038 to 1,096 s each on 32 vCPUs (AMD EPYC).", "vibrations with outer waters by B3LYP-D4 in C-PCM water, in PySCF, 5 runs (43 to 49 atoms): 1,112 to 2,172 s each on 32 vCPUs (AMD EPYC, Intel Xeon).", "def2-TZVPD single points in PySCF, in three functionals in SMD water, 2 runs (43 to 49 atoms): 1,411 to 1,553 s each on 16 vCPUs (AMD EPYC, Intel Xeon).", "vibrations by B3LYP-D4 in C-PCM water, in PySCF, 2 runs (10 to 13 atoms): 163 to 244 s each on 16 vCPUs (Intel Xeon).", "relaxation by B3LYP-D4 in C-PCM water, in PySCF (2 atoms): 17 s on 4 vCPUs (AMD EPYC).", "ωB97M-V/def2-QZVPPD single point in SMD water, in PySCF, 4 runs (2 to 13 atoms): 5 to 409 s each on 4 vCPUs (AMD EPYC)."]}